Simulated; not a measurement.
{"material": "amorphous SiO₂/largely crystalline HfO₂ with an oxide layer of Y, at 3.6×10¹⁴ cations/cm²", "family": "thinner and thicker dipole layers between amorphous silica and largely crystalline hafnia", "design": {"dopant": "Y", "codopant": null, "share": 50, "cations": 4}, "added_cations_1e14_per_cm2": {"Y": 3.63}, "method": "Learned potentials made this structure. NEP89 quenched the two films, and PET-MAD relaxed them, and then, with every mass set to 25 u, melted the middle of the stack at 5000 K, held it at 3200 K for 4.5 ps, cooled it to 1400 K in 9 ps and then to 100 K, and relaxed it. r²SCAN at 500 eV (PAW, Γ point, dipole correction) then relaxed it for up to 12 steps, towards 0.12 eV/Å. Atoms tagged 0 stayed where the potentials put them, and those tagged 2 moved as one body. The undoped stacks' and crystalline oxides' values were calculated beforehand in the DFT code, with the same PAW files. A threshold shift is the vacuum step of a blank, which is the same stack with a layer of HfO₂, less this stack's. The blank's layer has as many cations as this one. What HSE06 adds to the blank is taken from a blank with eight. No cell was tested for whether bonds still join the silica to the hafnia.", "check_against_measurements": "At this dose the method failed its check. With La, Al and Y, mean shifts from the blank were 0.165 V off, where predicting no shift gives 0.166, though the three came out in the measured order. From the stack with no layer, which wasn't the check's zero, they were 0.05 V off. The measured values were interpolated or scaled from other doses, and the other elements and quantities are unchecked at this one. Measured with Y alone, in other stacks: −0.14 V for 0.1 nm of its oxide, and −0.22 V for 0.7 nm (Zheng et al., IEEE Transactions on Electron Devices, 2022).", "limits": "There is no silicon channel, gate metal or fixed charge, and the layer was put at the interface by hand. The potentials have no explicit long-range electrostatics. PET-MAD's energies favour large dipoles more than r²SCAN's do, so it probably exaggerates differences between layers. The slab's free faces can set its gap. The melt's height is fixed by an assumed volume for each oxide, which the added thickness mostly repeats.", "note": "This is one small glass. Its step scatters from glass to glass by 0.6 to 1.2 V, depending on the layer, so only the mean of many is a prediction. A state's shares are as the DFT code divides it among the atoms, and another division would give other shares.", "zero_of_the_shifts": "The blank only adds HfO₂ to HfO₂, which should shift nothing, yet its vacuum step lies 0.21 ± 0.05 V from that of the stack with no layer, for an unknown cause. So the zero of these shifts is unsure by about that much, and those from the blank were mostly more negative than the measured ones. This layer's mean shift is negative from the blank and positive from the stack with no layer, so the calculation doesn't show which way it moves a threshold.", "threshold_shift_of_all_cells_V": {"mean": -0.165, "standard_error": 0.071, "cells": 128, "mean_from_the_stack_with_no_layer": 0.048}, "r2SCAN": {"vacuum_step_hafnia_less_silica_eV": -1.362, "slab_gap_eV": 3.964, "highest_filled_state_shares": {"O": 0.94, "Si": 0.02, "Hf": 0.0, "Y": 0.04}, "lowest_empty_state_shares": {"O": 0.4, "Si": 0.0, "Hf": 0.6, "Y": 0.0}, "threshold_shift_V": -0.026, "largest_force_left_eV_per_angstrom": 0.075, "dopants": {"Y": {"effective_coordination_number": 5.8, "oxygen_bond_angstrom": 2.296, "share_of_its_oxygens_on_Si": 0.36, "share_of_its_oxygens_on_Hf": 0.73}}, "Si_O_Si_bridges": 43, "oxygens_on_one_Si": 10, "O_O_bonds": 0}, "structure_from_the_learned_potentials": {"cell_angstrom": [10.5, 10.5, 28.0], "elements": "O O Si O Si O O O O O Si Si O O O O O O O Si O O Si O O O O O Si O O O O Si O Si O Si O O Si O O O Si O O O Si O Si Si Si Si Si O O O O O O O O O Si Si Si Si O Si O Si O O O Hf O O O O O O O Hf Hf O O O O O Hf Hf O O O O O O Hf Hf O O Hf O Hf O O Hf Hf O Hf Hf O O Hf O Hf O O Hf O O O O O O Hf O Hf O O Hf O O O Hf O Hf Hf O O Hf Hf O Y O O O Y Y O O O Y", "tags": "1110110010000111110001001100101010111010100110110100000000110000011111112122121211122221112122111121111112211221122212222121222211221112112221121111111111", "positions_angstrom": [[5.004, 9.797, 16.83], [10.25, 4.657, 9.621], [1.26, 0.71, 9.338], [2.556, 7.418, 8.772], [1.613, 2.238, 11.899], [0.848, 0.387, 14.805], [2.048, 0.667, 7.945], [3.734, 3.728, 6.012], [1.325, 9.656, 9.871], [0.396, 8.59, 7.728], [4.088, 7.032, 8.422], [5.14, 9.681, 6.893], [4.251, 5.845, 7.335], [8.742, 3.12, 16.743], [5.816, 10.482, 12.399], [8.262, 3.735, 12.421], [0.134, 7.319, 9.903], [0.836, 5.765, 11.769], [7.866, 5.01, 7.623], [4.957, 4.532, 6.696], [5.914, 10.472, 8.095], [8.345, 10.417, 9.054], [1.022, 4.642, 8.586], [4.654, 8.32, 7.632], [8.366, 1.687, 10.906], [6.615, 8.999, 10.349], [7.579, 8.41, 7.924], [7.849, 2.363, 8.362], [2.297, 1.076, 14.552], [9.134, 9.117, 5.851], [0.024, 2.266, 12.175], [1.551, 3.405, 7.674], [7.153, 4.22, 10.005], [1.189, 8.236, 9.076], [7.97, 8.934, 12.764], [10.164, 5.972, 10.642], [5.43, 7.866, 12.207], [7.139, 3.821, 8.442], [3.533, 6.002, 11.758], [9.204, 5.132, 5.48], [2.265, 5.131, 11.29], [6.347, 9.361, 5.818], [3.873, 10.435, 6.22], [2.252, 4.918, 9.662], [6.543, 9.117, 12.0], [7.524, 7.031, 5.736], [6.118, 5.439, 11.974], [2.272, 3.728, 12.115], [2.306, 0.413, 6.362], [1.98, 1.658, 10.439], [7.704, 5.474, 6.074], [7.001, 9.549, 8.918], [0.225, 5.644, 5.867], [2.143, 3.384, 6.132], [7.676, 8.526, 6.298], [5.615, 3.677, 7.913], [6.231, 4.824, 5.668], [2.024, 1.841, 5.628], [4.96, 6.689, 9.754], [10.329, 1.438, 9.106], [0.423, 7.21, 5.411], [0.58, 5.734, 7.461], [1.295, 9.807, 5.696], [1.266, 4.502, 5.303], [0.193, 8.676, 6.136], [5.026, 6.556, 11.384], [7.553, 4.828, 11.437], [8.73, 1.415, 9.361], [8.672, 6.006, 11.237], [8.895, 2.211, 12.341], [6.981, 9.831, 15.198], [6.17, 8.798, 16.124], [9.106, 6.879, 20.862], [5.817, 1.81, 16.476], [7.356, 9.632, 22.636], [5.609, 8.343, 22.256], [2.036, 7.916, 16.915], [2.111, 4.36, 20.673], [0.362, 5.531, 19.0], [3.86, 1.949, 22.695], [7.258, 2.967, 18.814], [2.022, 5.115, 16.918], [3.852, 8.126, 18.715], [9.112, 3.101, 22.261], [0.358, 0.516, 21.162], [5.614, 4.351, 20.676], [0.362, 1.95, 22.69], [7.295, 5.448, 19.054], [0.267, 8.186, 18.769], [2.401, 2.463, 15.594], [9.107, 8.344, 22.255], [9.22, 9.487, 18.314], [3.854, 9.634, 22.63], [7.358, 7.192, 22.683], [2.101, 0.314, 17.234], [3.559, 5.505, 14.732], [3.76, 2.93, 18.181], [5.525, 3.296, 14.048], [7.358, 5.76, 21.156], [7.482, 1.596, 17.423], [7.364, 0.162, 18.934], [3.901, 5.418, 18.988], [5.452, 9.238, 18.728], [0.217, 0.192, 18.956], [2.029, 9.278, 18.51], [3.855, 7.194, 22.682], [3.858, 4.389, 22.628], [2.104, 4.078, 18.644], [5.622, 5.076, 14.656], [0.354, 9.635, 22.627], [3.856, 5.763, 21.156], [9.172, 4.677, 15.307], [0.136, 3.352, 14.866], [7.362, 1.947, 22.697], [3.859, 0.516, 21.168], [0.36, 4.39, 22.624], [1.844, 4.524, 15.016], [5.612, 9.602, 20.678], [2.109, 6.882, 20.858], [5.612, 3.098, 22.263], [2.111, 1.63, 20.874], [9.627, 8.434, 16.497], [5.608, 6.876, 20.866], [0.339, 5.925, 15.116], [2.106, 9.606, 20.672], [9.11, 4.355, 20.673], [2.111, 3.101, 22.258], [5.611, 1.626, 20.881], [3.9, 1.182, 17.039], [8.396, 1.343, 13.611], [9.109, 1.63, 20.877], [7.36, 0.513, 21.169], [0.422, 3.057, 18.354], [4.047, 0.284, 18.99], [5.49, 4.928, 16.693], [2.107, 8.346, 22.252], [7.577, 5.408, 14.511], [5.627, 4.266, 18.551], [0.357, 5.765, 21.151], [7.363, 4.388, 22.631], [9.102, 9.605, 20.676], [9.047, 4.303, 18.563], [0.289, 6.921, 17.123], [0.359, 7.194, 22.678], [5.845, 1.164, 14.106], [5.443, 7.487, 15.57], [9.019, 0.41, 16.781], [2.424, 1.385, 12.978], [0.31, 1.688, 16.613], [9.04, 9.798, 14.458], [3.77, 0.536, 14.974], [6.959, 8.446, 17.562], [9.145, 5.626, 17.068], [3.823, 6.644, 16.909]]}, "structure_after_r2SCAN": {"cell_angstrom": [10.5, 10.5, 28.0], "elements": "O O Si O Si O O O O O Si Si O O O O O O O Si O O Si O O O O O Si O O O O Si O Si O Si O O Si O O O Si O O O Si O Si Si Si Si Si O O O O O O O O O Si Si Si Si O Si O Si O O O Hf O O O O O O O Hf Hf O O O O O Hf Hf O O O O O O Hf Hf O O Hf O Hf O O Hf Hf O Hf Hf O O Hf O Hf O O Hf O O O O O O Hf O Hf O O Hf O O O Hf O Hf Hf O O Hf Hf O Y O O O Y Y O O O Y", "tags": "1110110010000111110001001100101010111010100110110100000000110000011111112122121211122221112122111121111112211221122212222121222211221112112221121111111111", "positions_angstrom": [[4.658, 9.668, 16.671], [10.241, 4.657, 9.615], [1.229, 0.706, 9.315], [2.556, 7.418, 8.772], [1.497, 2.216, 11.838], [0.55, 0.266, 14.628], [2.048, 0.667, 7.945], [3.734, 3.728, 6.012], [1.311, 9.662, 9.869], [0.396, 8.59, 7.728], [4.088, 7.032, 8.422], [5.14, 9.681, 6.893], [4.251, 5.845, 7.335], [8.367, 3.0, 16.562], [5.66, 10.466, 12.255], [8.213, 3.762, 12.476], [0.142, 7.314, 9.91], [0.808, 5.752, 11.779], [7.866, 5.01, 7.623], [4.957, 4.532, 6.696], [5.914, 10.472, 8.095], [8.329, 10.402, 9.136], [1.022, 4.642, 8.586], [4.654, 8.32, 7.632], [8.271, 1.743, 10.891], [6.514, 8.931, 10.286], [7.579, 8.41, 7.924], [7.849, 2.363, 8.362], [2.006, 0.946, 14.427], [9.134, 9.117, 5.851], [-0.083, 2.267, 12.118], [1.551, 3.405, 7.674], [7.17, 4.219, 10.004], [1.189, 8.236, 9.076], [7.809, 8.889, 12.669], [10.149, 5.969, 10.637], [5.3, 7.849, 12.176], [7.139, 3.821, 8.442], [3.515, 5.921, 11.769], [9.204, 5.132, 5.48], [2.224, 5.09, 11.311], [6.347, 9.361, 5.818], [3.873, 10.435, 6.22], [2.234, 4.892, 9.684], [6.394, 9.09, 11.918], [7.524, 7.031, 5.736], [6.076, 5.429, 11.927], [2.164, 3.688, 12.152], [2.306, 0.413, 6.362], [1.926, 1.716, 10.373], [7.704, 5.474, 6.074], [7.001, 9.549, 8.918], [0.225, 5.644, 5.867], [2.143, 3.384, 6.132], [7.676, 8.526, 6.298], [5.615, 3.677, 7.913], [6.231, 4.824, 5.668], [2.024, 1.841, 5.628], [4.937, 6.648, 9.741], [10.29, 1.416, 9.087], [0.423, 7.21, 5.411], [0.58, 5.734, 7.461], [1.295, 9.807, 5.696], [1.266, 4.502, 5.303], [0.193, 8.676, 6.136], [4.974, 6.521, 11.357], [7.527, 4.839, 11.436], [8.698, 1.418, 9.375], [8.659, 6.006, 11.242], [8.794, 2.204, 12.345], [6.643, 9.736, 15.047], [5.82, 8.682, 15.941], [8.725, 6.731, 20.68], [5.461, 1.71, 16.344], [6.976, 9.484, 22.453], [5.228, 8.195, 22.074], [1.662, 7.801, 16.743], [1.73, 4.211, 20.49], [-0.005, 5.402, 18.825], [3.479, 1.801, 22.512], [6.892, 2.827, 18.648], [1.663, 5.003, 16.738], [3.484, 7.982, 18.535], [8.732, 2.952, 22.078], [-0.023, 0.367, 20.979], [5.233, 4.203, 20.493], [-0.019, 1.801, 22.507], [6.921, 5.318, 18.867], [-0.1, 8.05, 18.608], [2.08, 2.341, 15.437], [8.726, 8.196, 22.072], [8.867, 9.362, 18.158], [3.473, 9.485, 22.448], [6.977, 7.043, 22.5], [1.739, 0.197, 17.06], [3.215, 5.402, 14.591], [3.396, 2.8, 18.034], [5.285, 3.233, 13.908], [6.977, 5.612, 20.974], [7.131, 1.466, 17.259], [7.003, 0.026, 18.763], [3.528, 5.284, 18.809], [5.089, 9.078, 18.556], [-0.143, 0.06, 18.785], [1.664, 9.154, 18.327], [3.474, 7.045, 22.5], [3.477, 4.24, 22.446], [1.742, 3.962, 18.46], [5.293, 5.023, 14.522], [-0.027, 9.486, 22.444], [3.476, 5.614, 20.974], [8.814, 4.561, 15.12], [-0.192, 3.23, 14.735], [6.981, 1.799, 22.515], [3.478, 0.367, 20.986], [-0.021, 4.242, 22.441], [1.493, 4.426, 14.823], [5.231, 9.454, 20.495], [1.728, 6.734, 20.676], [5.232, 2.949, 22.08], [1.73, 1.481, 20.692], [9.271, 8.314, 16.346], [5.227, 6.727, 20.683], [-0.023, 5.804, 14.934], [1.725, 9.457, 20.49], [8.73, 4.206, 20.49], [1.73, 2.953, 22.076], [5.23, 1.478, 20.698], [3.551, 1.052, 16.908], [8.237, 1.314, 13.564], [8.728, 1.482, 20.694], [6.979, 0.364, 20.987], [0.062, 2.939, 18.166], [3.67, 0.125, 18.818], [5.121, 4.82, 16.537], [1.726, 8.197, 22.069], [7.23, 5.41, 14.428], [5.254, 4.125, 18.376], [-0.024, 5.616, 20.968], [6.982, 4.24, 22.448], [8.721, 9.457, 20.493], [8.674, 4.176, 18.374], [-0.067, 6.785, 16.97], [-0.022, 7.046, 22.496], [5.515, 1.096, 13.98], [5.079, 7.377, 15.378], [8.685, 0.292, 16.628], [2.244, 1.26, 12.867], [-0.042, 1.596, 16.425], [8.786, 9.697, 14.391], [3.465, 0.393, 14.864], [6.592, 8.299, 17.382], [8.799, 5.494, 16.89], [3.451, 6.527, 16.726]]}, "run_times": ["melt and quench of 2 cells with the learned potential PET-MAD, 64 runs (154 atoms): 2,004 to 4,438 s each on 4 vCPUs (AMD EPYC, Intel Xeon).", "r²SCAN relaxation, 128 runs (154 atoms): 98 to 738 s each on 16 vCPUs (AMD EPYC, Intel Xeon).", "HSE06 single point, 4 runs (154 atoms): 364 to 607 s each on 16 vCPUs (AMD EPYC)."]}